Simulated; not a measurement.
{"formula": "AgMnAuO4", "space_group": "Imma", "property": "magnetic ground state among collinear orders", "method": {"name": "r²SCAN+U (U = 1.7 eV on Mn)", "program": "dft", "known_error": "On oxides and halides with a U in our tests, it told rightly whether a magnet has a net moment or is an antiferromagnet in 158 of 184, missed measured ordered moments by 0.3 μB on average, and gave an order to 10 of 11 that really have none. Its competing phases and elements may have used any of our builds. Put on one zero, their energies agreed within 0.13 meV per atom in nine of ten, but about one magnetic run in fifty ended in another state."}, "notes": ["The moments are spins alone, and a site's is that within a sphere whose radius is about 0.4 of its atom's shortest bond.", "The values with spin–orbit coupling rest on a further run, with no atom moved and the spins started along c. All the others leave it out.", "In our tests on oxides, the gap in r²SCAN with a U missed measured ones by 0.5 eV on average, and was about as often too wide as too narrow."], "caution": "Some of these results are doubtful; see the notes after them.", "structure": {"cell": {"a": 5.666, "b": 6.003, "c": 10.383}, "sites": [["Ag", "4e", 0, 0.25, 0.6152], ["Mn", "4c", 0.25, 0.25, 0.25], ["Au", "4a", 0, 0, 0], ["O", "8h", 0, 0.0458, 0.2612], ["O", "8i", 0.2227, 0.25, 0.058]], "relaxed_in": "r²SCAN+U (U = 1.7 eV on Mn)", "starting_structure": "a calculated one from the Alexandria database"}, "values": {"magnetic_order": "antiferromagnetic", "kind_of_order_is_decided_in_this_method": true, "net_moment_μB_per_formula_unit": 0.0, "site_moments_μB": {"Mn": [2.58, -2.58]}, "with_spin_orbit": {"sizes_of_spin_moments_μB": {"Mn": 2.58}}, "without_it_on_the_same_k_points": {"sizes_of_spin_moments_μB": {"Mn": 2.58}}, "list_of_orders": [{"order": "spins opposed in half of the Mn–Mn pairs at 2.84 Å, none at 5.99 Å and all at 6.01 Å", "energy_meV_per_magnetic_atom": -8.4}, {"order": "spins opposed in half of the Mn–Mn pairs at 2.84 Å, none at 5.99 Å and half at 6.01 Å", "energy_meV_per_magnetic_atom": -8.1}, {"order": "the ground state's order (spins opposed in all of the Mn–Mn pairs at 2.84 Å, none at 5.99 Å and all at 6.01 Å)", "energy_meV_per_magnetic_atom": -7.8}, {"order": "spins opposed in half of the Mn–Mn pairs at 2.84 Å, all at 5.99 Å and half at 6.01 Å", "energy_meV_per_magnetic_atom": -7.1}, {"order": "parallel spins", "energy_meV_per_magnetic_atom": 0}]}, "ground_state": {"method": "r²SCAN+U", "program": "dft", "energy_above_hull_meV_per_atom": 112}, "notes_on_the_results": {"notes": ["By their coarse meshes of k-points, the list's energies can be several meV off.", "Spins are opposed in all of the Mn–Mn pairs at 2.83 Å. The spins form alternating (101) layers, 2.5 Å apart.", "This is the lowest state found from 15 collinear starts. The list's distances and energies, per Mn, are from rougher runs with fewer k-points, on the structure relaxed from parallel spins. With the two compared states relaxed and with the full k-points, this state lies 9.2 meV per Mn below parallel spins. The order that is lowest in the list has no final run to set against this one, so the pattern of the opposed spins is in doubt. The list leaves out further states, from −6.3 up.", "By our own fit to the orders' energies, the couplings compete. So a non-collinear order, which this search leaves out, may be lower.", "The electrons with a U may settle in several states, and this is the lowest that a search found in this cell."]}}